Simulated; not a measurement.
{"series": "RhCp(CO)2* → RhCp(CO)* + CO* (Cp is cyclopentadienyl, C5H5), on the clean faces of conductors", "what_changes": "the face", "about": "These values are gathered from the members' own records, and the series may have further members that aren't given here. A pair of members is compared in the methods that have both. The methods disagree on it if two put it in opposite orders, each by more than any stated margin, and it's otherwise too close to tell if one is within that margin. Signs are counted likewise. A percentage is null where the mean size is within the margin. Agreement between methods doesn't show that they're right.", "quantities": [{"quantity": "the reaction's energy, in eV", "methods_and_checks": ["Plane-wave PAW DFT. rev-vdW-DF2 made the structures and vibrations, from starts that learned potentials proposed, and r²SCAN+rVV10, optB88-vdW and RPBE are single points on those structures. optB88-vdW is close kin to rev-vdW-DF2, so their agreement shows little, and RPBE has no dispersion, so it binds large fragments too weakly. A star marks what is adsorbed. Each fragment is alone in its cell on a clean face, where a film that grows is crowded and rough. Energies are electronic, with no zero-point energy unless they say so. Against 9 binding energies of H, O and small molecules on Ru, Rh and Ir, derived from measurements, the mean absolute error was 0.33 eV (29% of the mean size) in rev-vdW-DF2, 0.49 (43%) in r²SCAN+rVV10, 0.33 (29%) in optB88-vdW and 0.29 (25%) in RPBE. In rev-vdW-DF2, all of them were too strong. RPBE's error is mostly that of NH₃ and two alkanes, which it binds too weakly or not at all. In rev-vdW-DF2, 7 differences between them of over 0.2 eV (0.61 on average) were 25% off, and 100% had the right sign. So rev-vdW-DF2 missed our pass mark (0.2 eV and 25%, with differences under 50% off and 85% right in sign). Trends between faces are barely tested. No measured case had a halogen, a precursor or a large ligand, or was on Mo or a compound. In all 26 whole reactions that were checked against tabulated enthalpies (of metal halides, carbonyls and RuO₄), all four methods put the way from the gaseous precursor to the film too far uphill, by a mean 1.6 to 1.9 eV a molecule (47% to 57% of the mean size). Their spread doesn't show this error, and how it's shared among the steps is unknown."], "members": [{"member": "MnP-type RhSi(011)", "rev-vdW-DF2": -0.68, "r²SCAN+rVV10": -0.69, "optB88-vdW": -0.59, "RPBE": -0.66}, {"member": "Rh(100)", "note": "RhCp(CO)2* has a ring that lies on the slab, and holds its Rh by only one carbon, so it's well on the way to splitting. RhCp(CO)* has a ligand that touches its Rh only by another atom than the usual C, which is 2.82 Å away. RhCp(CO)* has a ring that lies on the slab, and holds its Rh by only one carbon, so it's well on the way to splitting.", "rev-vdW-DF2": -0.39, "r²SCAN+rVV10": -0.48, "optB88-vdW": -0.39, "RPBE": -0.35}, {"member": "Rh(111)", "note": "RhCp(CO)* has a ring that lies on the slab, and holds its Rh by only one carbon, so it's well on the way to splitting.", "rev-vdW-DF2": -0.6, "r²SCAN+rVV10": -0.75, "optB88-vdW": -0.46, "RPBE": -0.03}, {"member": "Rh(211)", "note": "RhCp(CO)2* is 0.55 eV higher in rev-vdW-DF2 in the lowest pose found with no bond past the usual limit. RhCp(CO)* has a ring that lies on the slab, and holds its Rh by only one carbon, so it's well on the way to splitting.", "rev-vdW-DF2": -0.29, "r²SCAN+rVV10": -0.33, "optB88-vdW": -0.32, "RPBE": -0.39}, {"member": "RhAl(110)", "rev-vdW-DF2": -0.67, "r²SCAN+rVV10": -0.73, "optB88-vdW": -0.7, "RPBE": -0.8}], "agreement": {"margin": 0.05, "all methods but RPBE": {"on_each_member's_sign": {"agree": 5, "disagree": 0}, "on_each_pair's_order": {"agree": 7, "disagree": 1, "too_close_to_tell": 2}}, "all methods": {"on_each_member's_sign": {"agree": 4, "disagree": 0, "too_close_to_tell": 1}, "on_each_pair's_order": {"agree": 4, "disagree": 3, "too_close_to_tell": 3}}, "r²SCAN+rVV10 against rev-vdW-DF2": {"on_each_member's_sign": {"agree": 5, "disagree": 0}, "on_each_pair's_order": {"agree": 7, "disagree": 1, "too_close_to_tell": 2}, "mean_difference": -0.07, "mean_absolute_difference_as_percent_of_the_mean_size": 13.3, "mean_absolute_difference_in_changes_between_members_as_percent_of_their_mean_size": 31.1}, "optB88-vdW against rev-vdW-DF2": {"on_each_member's_sign": {"agree": 5, "disagree": 0}, "on_each_pair's_order": {"agree": 9, "disagree": 0, "too_close_to_tell": 1}, "mean_difference": 0.034, "mean_absolute_difference_as_percent_of_the_mean_size": 11.0, "mean_absolute_difference_in_changes_between_members_as_percent_of_their_mean_size": 43.4}, "RPBE against rev-vdW-DF2": {"on_each_member's_sign": {"agree": 4, "disagree": 0, "too_close_to_tell": 1}, "on_each_pair's_order": {"agree": 6, "disagree": 2, "too_close_to_tell": 2}, "mean_difference": 0.08, "mean_absolute_difference_as_percent_of_the_mean_size": 32.7, "mean_absolute_difference_in_changes_between_members_as_percent_of_their_mean_size": 145.3}}}, {"quantity": "the barrier, as the rise from the reactants to the highest of them, the top and the products, in eV", "methods_and_checks": ["Plane-wave PAW DFT. rev-vdW-DF2 made the structures and vibrations, from starts that learned potentials proposed, and r²SCAN+rVV10, optB88-vdW and RPBE are single points on those structures. optB88-vdW is close kin to rev-vdW-DF2, so their agreement shows little, and RPBE has no dispersion, so it binds large fragments too weakly. A star marks what is adsorbed. Each fragment is alone in its cell on a clean face, where a film that grows is crowded and rough. Energies are electronic, with no zero-point energy unless they say so. Against 15 barriers of small molecules on Ru, Rh, Ir and NiAl, derived from measurements (three are those of functionals that match molecular beams, one of them RPBE), the mean absolute error was 0.41 eV (46% of the mean size) in rev-vdW-DF2, 0.50 (55%) in r²SCAN+rVV10, 0.35 (39%) in optB88-vdW and 0.16 (18%) in RPBE. On average rev-vdW-DF2 put the 7 from the gas 0.56 eV (77%) too low, the 5 splittings on the surface 0.29 eV (31%) too low and the 3 recombinations 0.28 eV (22%) too high. In rev-vdW-DF2, 29 differences between them of over 0.2 eV (0.87 on average) were 58% off, and 86% had the right sign. So rev-vdW-DF2 missed our pass mark (0.2 eV and 25%, with differences under 50% off and 85% right in sign). RPBE met it. Trends between faces are barely tested. No measured case had a halogen, a precursor or a large ligand, or was on Mo or a silicide. In all 26 whole reactions that were checked against tabulated enthalpies (of metal halides, carbonyls and RuO₄), all four methods put the way from the gaseous precursor to the film too far uphill, by a mean 1.6 to 1.9 eV a molecule (47% to 57% of the mean size). Their spread doesn't show this error, and how it's shared among the steps is unknown."], "members": [{"member": "MnP-type RhSi(011)", "rev-vdW-DF2": 0.45, "r²SCAN+rVV10": 0.48, "optB88-vdW": 0.43, "RPBE": 0.48}, {"member": "Rh(100)", "note": "RhCp(CO)2* has a ring that lies on the slab, and holds its Rh by only one carbon, so it's well on the way to splitting. RhCp(CO)* has a ligand that touches its Rh only by another atom than the usual C, which is 2.82 Å away. RhCp(CO)* has a ring that lies on the slab, and holds its Rh by only one carbon, so it's well on the way to splitting.", "rev-vdW-DF2": 0.14, "r²SCAN+rVV10": 0.13, "optB88-vdW": 0.14, "RPBE": 0.15}, {"member": "Rh(111)", "note": "RhCp(CO)* has a ring that lies on the slab, and holds its Rh by only one carbon, so it's well on the way to splitting. On PET-MAD the molecule broke as it landed in 7 of 64 tries, so it probably also has a faster way to split than this one.", "rev-vdW-DF2": 0.05, "r²SCAN+rVV10": 0.04, "optB88-vdW": 0.05, "RPBE": 0.03}, {"member": "Rh(211)", "note": "RhCp(CO)2* is 0.55 eV higher in rev-vdW-DF2 in the lowest pose found with no bond past the usual limit. RhCp(CO)* has a ring that lies on the slab, and holds its Rh by only one carbon, so it's well on the way to splitting. On PET-MAD the molecule broke as it landed in 20 of 112 tries, so it probably also has a faster way to split than this one.", "rev-vdW-DF2": 0.18, "r²SCAN+rVV10": 0.18, "optB88-vdW": 0.16, "RPBE": 0.13}, {"member": "RhAl(110)", "rev-vdW-DF2": 0.26, "r²SCAN+rVV10": 0.23, "optB88-vdW": 0.23, "RPBE": 0.17}], "agreement": {"margin": 0.05, "all methods but RPBE": {"on_each_member's_sign": {"agree": 4, "disagree": 0, "too_close_to_tell": 1}, "on_each_pair's_order": {"agree": 8, "disagree": 0, "too_close_to_tell": 2}}, "all methods": {"on_each_member's_sign": {"agree": 4, "disagree": 0, "too_close_to_tell": 1}, "on_each_pair's_order": {"agree": 7, "disagree": 0, "too_close_to_tell": 3}}, "r²SCAN+rVV10 against rev-vdW-DF2": {"on_each_member's_sign": {"agree": 4, "disagree": 0, "too_close_to_tell": 1}, "on_each_pair's_order": {"agree": 8, "disagree": 0, "too_close_to_tell": 2}, "mean_difference": -0.004, "mean_absolute_difference_as_percent_of_the_mean_size": 7.4, "mean_absolute_difference_in_changes_between_members_as_percent_of_their_mean_size": 14.1}, "optB88-vdW against rev-vdW-DF2": {"on_each_member's_sign": {"agree": 4, "disagree": 0, "too_close_to_tell": 1}, "on_each_pair's_order": {"agree": 9, "disagree": 0, "too_close_to_tell": 1}, "mean_difference": -0.014, "mean_absolute_difference_as_percent_of_the_mean_size": 6.5, "mean_absolute_difference_in_changes_between_members_as_percent_of_their_mean_size": 8.7}, "RPBE against rev-vdW-DF2": {"on_each_member's_sign": {"agree": 4, "disagree": 0, "too_close_to_tell": 1}, "on_each_pair's_order": {"agree": 7, "disagree": 0, "too_close_to_tell": 3}, "mean_difference": -0.024, "mean_absolute_difference_as_percent_of_the_mean_size": 18.5, "mean_absolute_difference_in_changes_between_members_as_percent_of_their_mean_size": 32.6}}}]}